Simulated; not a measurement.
{"formula": "Y3Pd3Zn8", "space_group": "Immm", "property": "orbital make-up of the electronic states", "method": {"name": "r²SCAN, with Löwdin's projections of the states", "program": "our DFT code", "known_error": "In our tests on 61 crystals, our DFT code and VASP agreed within 0.05 eV on a centre and 1 point on a share nine times in ten, but another choice of orbitals often changes a share by 10 to 60% of itself, and typically moves a centre by 0.1 eV, or by 0.3 for an early metal's d and 0.7 for a metal's p."}, "notes": ["Our DFT code projects the states on free atoms' orbitals, made orthogonal by Löwdin's method, and our own script averages over energy, so counts and shares are approximate.", "A shell's centre is the mean energy of the middle 80% of its filled states, over all its element's atoms, and its marks are the means around their 10% and 90% points. Its count includes its share of the bonds, so a formally empty shell has one too.", "In our tests against measurement (in arXiv:1505.05245 and arXiv:2007.11150), r²SCAN put the d states of Zn and Cd 1.6 to 3.2 eV too high.", "Energies are from the Fermi level, and states are counted down to −12 eV, or −17 for Y 4d and Zn 3d. A shell may have gaps between its marks, so its centre is a mean and needn't be a level. Weight in a distant band can pull a mark far out, and the centre too.", "Densities of states are of both spins, and are converged to about 5%, except beside narrow peaks and in dips. Those at the Fermi level are averaged over about 0.1 eV, so beside a steep edge they take in its tail.", "The d shell of Y is wide enough to take in part of the neighbours' states, so its weight in the filled states and at the Fermi level can be too high."], "caution": "Some of these results are doubtful; see the notes after them.", "values": {"filled_shells": {"Y 4d": {"electrons_per_atom": 2.5, "centre_eV": -2.31, "lower_mark_eV": -6.2, "upper_mark_eV": -0.3}, "Pd 4d": {"electrons_per_atom": 9.4, "centre_eV": -3.26, "lower_mark_eV": -4.7, "upper_mark_eV": -2.0}, "Zn 3d": {"electrons_per_atom": 10.0, "centre_eV": -7.46, "lower_mark_eV": -7.9, "upper_mark_eV": -6.9}}, "states_at_the_fermi_level_per_eV_per_atom": 0.43, "mean_states_per_eV_per_atom_in_ranges_from_the_fermi_level": {"−1.5 to 0 eV": 0.44, "−0.3 to 0 eV": 0.49, "0 to 0.3 eV": 0.43, "0 to 1.5 eV": 0.46}, "shares_at_the_fermi_level_percent": {"Y 4d": 43, "Pd 4d": 7, "Zn 3d": 1, "the rest": 49}, "states_at_the_fermi_level_per_eV_per_atom_of_its_element": {"Y 4d": 0.86, "Pd 4d": 0.15, "Zn 3d": 0.009}}, "structure": {"cell": {"a": 4.189, "b": 9.094, "c": 12.888}, "sites": [["Y", "2a", 0, 0, 0], ["Y", "4i", 0, 0, 0.3246], ["Pd", "2d", 0.5, 0, 0.5], ["Pd", "4h", 0, 0.232, 0.5], ["Zn", "8l", 0, 0.2751, 0.1253], ["Zn", "8l", 0, 0.3608, 0.32]], "relaxed_in": "r²SCAN", "starting_structure": "a calculated one from the Alexandria database"}, "ground_state": {"method": "r²SCAN", "program": "our DFT code", "energy_above_hull_meV_per_atom": 30, "magnetic_order": "none"}, "notes_on_the_results": {"notes": ["Within 1.5 eV of the Fermi level the density of states, per eV and atom and averaged over about 0.1 eV, is highest (0.59) at +1.15 eV. Within 1.5 eV of the Fermi level it is lowest (0.29) at the upper end of that range.", "The rest of the states lies in shells that aren't named, such as most elements' outer s, or in no orbital, as between the atoms. At the Fermi level it is so large that the named shells are a poor description. Most metals' empty p shells aren't projected on, so their neighbours' counts and shares take in part of that weight."]}, "run_times": {"this_property": ["Our DFT code, r²SCAN single point with density of states (14 atoms, 9×9×9 k-mesh, 17×17×17 k-mesh for the density of states): 2.0 min on 16 vCPUs (AMD EPYC)."]}}